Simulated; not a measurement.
{"formula": "Bi3Mg2Sb3O14", "space_group": "R-3m", "property": "Seebeck coefficient against doping and temperature", "of": {"carriers": "holes"}, "method": {"name": "Boltzmann equation at a constant relaxation time, on r²SCAN's bands with spin–orbit coupling", "program": "The DFT code and BoltzTraP2 26.3.1", "known_error": "In our only tests with gaps over 1 eV in r²SCAN, on three oxides and TiCoSb, whose gaps reach 2.2 eV, it fell short of all 14 measured coefficients, typically by a third."}, "notes": ["BoltzTraP2 interpolated the bands from 95 k-points that symmetry leaves distinct, and misses further points near the edges by about 1 meV.", "Each mass is that of one parabolic band with as many holes and the same conductivity or Seebeck coefficient.", "The values without an axis are for grains of all orientations side by side.", "While one sign of carrier conducts, the coefficient depends on how the relaxation time changes with energy, and not on its length. The second set of values has scattering in proportion to the density of states, which in doped crystals missed measurements by more, nearly always falling short, and sometimes had the wrong sign.", "Doping only moves the Fermi level in the static crystal's bands, which is crude at 10²¹ per cm³. Phonon drag and polarons are left out, and whether the crystal can be so doped or so heated isn't calculated.", "The remaining notes are on the crystal's structure and ground state.", "With spin–orbit coupling a gap in r²SCAN is usually too narrow, so it needn't be nearer the real one than the gap without."], "caution": "Some of these results are doubtful; see the notes after them.", "structure": {"cell": {"a": 7.404, "c": 17.713}, "sites": [["Bi", "9d", 0.5, 0, 0.5], ["Mg", "3a", 0, 0, 0], ["Mg", "3b", 0, 0, 0.5], ["Sb", "9e", 0.5, 0, 0], ["O", "6c", 0, 0, 0.1113], ["O", "18h", 0.1345, 0.8655, 0.6866], ["O", "18h", 0.1426, 0.8574, 0.4419]], "relaxed_in": "r²SCAN", "starting_structure": "a guess, made by putting other elements into another crystal's structure, and relaxing or resizing it with learned potentials"}, "values": {"net_doping_per_cm3": [1e+18, 1e+19, 1e+20, 1e+21], "seebeck_coefficient_microvolt_per_K": {"300 K": [732, 534, 336, 141], "600 K": [780, 581, 383, 182], "900 K": [803, 605, 406, 206]}, "seebeck_coefficient_with_scattering_by_density_of_states_microvolt_per_K": {"300 K": [706, 508, 313, 141], "600 K": [788, 590, 392, 198], "900 K": [817, 619, 421, 222]}, "seebeck_coefficient_by_axis_microvolt_per_K": {"a": {"300 K": [732, 533, 336, 141], "600 K": [777, 579, 380, 179], "900 K": [799, 601, 402, 201]}, "c": {"300 K": [734, 536, 338, 142], "600 K": [786, 588, 389, 190], "900 K": [813, 615, 416, 217]}}, "conductivity_over_relaxation_time_1e18_per_ohm_m_s": {"300 K": [0.0062, 0.062, 0.61, 5.4], "600 K": [0.0047, 0.047, 0.47, 4.3], "900 K": [0.0039, 0.039, 0.39, 3.7]}, "conductivity_over_relaxation_time_by_axis_1e18_per_ohm_m_s": {"a": {"300 K": [0.0068, 0.068, 0.67, 5.9], "600 K": [0.0051, 0.051, 0.51, 4.7], "900 K": [0.0042, 0.042, 0.41, 3.9]}, "c": {"300 K": [0.005, 0.05, 0.49, 4.4], "600 K": [0.0039, 0.039, 0.39, 3.6], "900 K": [0.0034, 0.034, 0.34, 3.2]}}, "fermi_level_below_the_valence_band_top_eV": {"300 K": [-0.17, -0.11, -0.04, 0.03], "600 K": [-0.38, -0.26, -0.14, -0.01], "900 K": [-0.6, -0.42, -0.24, -0.05]}, "conductivity_mass_in_electron_masses": {"300 K": [4.5, 4.6, 4.6, 5.2], "600 K": [6.0, 6.0, 6.0, 6.5], "900 K": [7.2, 7.2, 7.2, 7.7]}, "seebeck_mass_in_electron_masses": {"300 K": [6.4, 6.4, 6.3, 5.6], "600 K": [4.6, 4.6, 4.5, 4.1], "900 K": [3.7, 3.7, 3.6, 3.4]}, "highest_power_factor_over_relaxation_time_1e10_W_per_m_K2_s": {"300 K": 12, "600 K": 14, "900 K": 15}, "doping_at_that_power_factor_per_cm3": {"300 K": 6e+20, "600 K": 9e+20, "900 K": 1e+21}, "seebeck_coefficient_at_that_power_factor_microvolt_per_K": {"300 K": 183, "600 K": 192, "900 K": 206}, "gap_of_these_bands_eV": 2.8}, "ground_state": {"method": "r²SCAN", "program": "dft", "energy_above_hull_meV_per_atom": 7, "magnetic_order": "none"}, "notes_on_the_results": {"notes": ["The bands have a gap of 2.80 eV, against a gap of 3.29 eV without spin–orbit coupling.", "Within 0.3 eV of their top, the valence bands have maxima at the zone-boundary point k = (0, 0.5, 1) (3 valleys) and at the zone-boundary point k = (0, 0, 1.5) (one valley, 0.14 eV lower). Here k is in the reciprocal axes of the conventional cell. Valleys with a barrier of under 15 meV between them count as one.", "The highest power factor is sought among the dopings of 10¹⁷ to 10²¹ per cm³ that give the coefficient the carriers' own sign, and leave the Fermi level within 0.5 eV of the gap. At 900 K it is still rising at one of those limits.", "The remaining notes are on the crystal's structure and ground state.", "Without spin–orbit coupling, a wide gap in r²SCAN of an oxide of Bi is typically within about 10% of the measured edge of absorption."]}, "run_times": {"this_property": ["r²SCAN+SOC single point with band energies, 2 runs (22 atoms, 50 k-points): 13 s (bands at 19 k-points) and 76 s (bands at 116 k-points) on 16 vCPUs.", "BoltzTraP2, band interpolation and Boltzmann transport (22 atoms, 10 bands, 95 irreducible k-points): 4 s on 4 vCPUs (AMD EPYC).", "BoltzTraP2, band interpolation and search for valleys (22 atoms, 10 bands, 95 irreducible k-points): 2 s on 4 vCPUs (AMD EPYC).", "Together these used 24 vCPU-minutes."]}}